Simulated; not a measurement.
{"formula": "In3AlO6", "space_group": "R-3", "property": "point defect", "of": {"defect": "O vacancy", "site": ["O", "18f", 0.0246, 0.1979, 0.4031]}, "method": {"name": "DD-RSH-CAM supercell at one k-point, with the atoms held where r²SCAN left them after a search in PBEsol, and corrected for its size", "program": "VASP 6.6.1, with our DFT code for the band gap and the permittivities, and pydefect 0.10.1 for the correction", "known_error": "Seven anion vacancies' levels were 0.2 eV from measured ones on average."}, "notes": ["VASP then ran DD-RSH-CAM on four of the defect's structures and on the perfect cell, with the atoms held. Those are the states that were stable in r²SCAN or might become so, and the hybrid hasn't tested any other charge. The valence-band top is the perfect cell's highest level, moved by r²SCAN's step from its k-point to the true top, and the gap of 4.5 eV is DD-RSH-CAM's by our DFT code. DD-RSH-CAM's share of exact exchange falls from 100% at short range to 25% at long range, which is the inverse of the crystal's electronic permittivity, and is half way between at 0.3 Å.", "The remaining notes are on the crystal's structure and ground state.", "The gap of an oxide of Zn, Cd, In or tetravalent Sn in r²SCAN is often half the real one."], "caution": "Some of these results are doubtful; see the notes after them.", "structure": {"cell": {"a": 8.851, "c": 10.459}, "sites": [["In", "18f", 0.0422, 0.267, 0.2066], ["Al", "3a", 0, 0, 0], ["Al", "3b", 0, 0, 0.5], ["O", "18f", 0.0246, 0.1979, 0.4031], ["O", "18f", 0.0265, 0.1829, 0.8877]], "relaxed_in": "r²SCAN", "starting_structure": "a calculated one from the Alexandria database"}, "values": {"host_band_gap_eV": 4.55, "stable_charges": [2, 1, 0], "further_charges_may_be_stable": true, "transition_levels": [{"charges": "+2/+1", "above_valence_band_eV": 3.65, "below_conduction_band_eV": 0.9}, {"charges": "+1/0", "above_valence_band_eV": 3.69, "below_conduction_band_eV": 0.85}]}, "ground_state": {"method": "r²SCAN", "program": "our DFT code", "energy_above_hull_meV_per_atom": 25, "magnetic_order": "none"}, "notes_on_the_results": {"notes": ["Charges from +2 to 0 were calculated, in a supercell of 80 atoms whose images lie 10.5 Å apart. There, at one mean-value k-point, away from Γ, VASP relaxed seven defect structures with PBEsol, and then, with r²SCAN, the best at each charge that the defect held. A relaxation stops, often at its first step in the second functional, once it is predicted to gain under 4 meV more in the first or 8 meV in the second, and that gain is counted. One that runs out of steps may have up to 50 meV left. The size correction (after Kumagai and Oba) uses a static permittivity of 10.0 to 11.1 by axis. Of two sites it is on the one that is lowest at a charge of +2, by 0.21 eV in PBEsol. Its other charges were started only there, and on another site its levels may differ.", "As the Fermi level rises through the gap, the defect's charge goes from +2 to +1, then 0. (+2/+1) lies 3.65 eV above the valence-band top and 0.90 eV below the conduction-band bottom. (+1/0) lies 3.69 eV above the valence-band top and 0.85 eV below the conduction-band bottom. No negative state was found to be stable in the gap.", "Counting from the valence-band top, the study from r²SCAN's energies, in HSE06's gap of 3.3 eV, has (+2/+1) at 2.37 eV; (+1/0) unsettled at 3.00 eV. That puts (+2/+1) 0.96 eV below HSE06's conduction-band bottom. That study's energy at a charge of +1 isn't plain r²SCAN's, whose self-interaction tends to spread a carrier. The trapped electron's energy is taken from its orbital, as calculated in the same structure without that carrier. Not all of that study's levels are settled.", "At a charge of +2, its nearest Al (at first 1.94 Å away) moves about 0.25 Å outwards, and its 3 nearest In (at first 2.13 to 2.26 Å away) move about 0.2 Å outwards. At a charge of +1, with one unpaired electron and 40% of the atoms' spin on one In and one O, its nearest Al (at first 1.94 Å away) moves about 0.2 Å outwards, and its 3 nearest In (at first 2.13 to 2.26 Å away) move about 0.05 Å outwards. At a charge of 0, its nearest Al (at first 1.94 Å away) moves about 0.2 Å outwards, and its 3 nearest In (at first 2.13 to 2.26 Å away) move by up to 0.3 Å inwards.", "With self-interaction taken out, the study in r²SCAN traps an electron 0.96 eV from the conduction-band bottom, at a charge of +1. Methods can differ by half an eV or more on such a carrier, even on one structure.", "No run was made at a negative charge, since the search stops where PBEsol shows no level of the defect's own for more electrons, so such a state isn't ruled out.", "The charge +1 is stable by only 0.02 eV, which is within this method's error, so it may not be stable at all. In our tests on nine oxides of Zn, Cd or main-group metals, DD-RSH-CAM's gap was always wider than the measured one, by 0.7 eV on average. So this gap may be too wide, and levels may lie nearer one edge or both than is given."]}, "run_times": {"this_property": ["Our DFT code, r²SCAN DFPT permittivity and Born charges with their ground state (20 atoms, 81 k-points, further k-points of its own for the field's response): 4 s on one H100 GPU.", "Our DFT code, RPA@r²SCAN dielectric matrix at one q-point with its ground state (20 atoms, 4 k-points, 987 empty bands, 150 eV screening cutoff): 19 s on 16 vCPUs (AMD EPYC).", "Our DFT code, DD-RSH-CAM single point (20 atoms, 54 k-points): 61 s on 16 vCPUs (AMD EPYC).", "Our DFT code, DD-RSH-CAM's screened stand-in single point with band energies (20 atoms, 54 k-points, bands at 2 k-points): 83 s on 16 vCPUs (Intel Xeon).", "Our DFT code, r²SCAN single point (20 atoms, 54 k-points): 8 s on 4 vCPUs (AMD EPYC).", "Our DFT code, HSE06 single point with band energies (20 atoms, 54 k-points, bands at 2 k-points): 81 s on 16 vCPUs (AMD EPYC).", "Our DFT code, r²SCAN single point with band energies (20 atoms, 81 k-points, bands at 4 k-points): 9 s on 4 vCPUs (AMD EPYC).", "Our DFT code, r²SCAN DFPT Γ-point phonons, permittivity and Born charges with their ground state (20 atoms, 81 k-points, further k-points of its own for the field's response): 68 s on 16 vCPUs (AMD EPYC).", "pydefect, finite-size charge corrections, 13 runs: 2 to 3 s each on 4 vCPUs, summing to 34 s.", "Its runs, timed or not, include those on the perfect crystal, and the semilocal search for the defect's structures."]}}